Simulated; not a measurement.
{"formula": "Cu2Zn7", "space_group": "P-31m", "property": "Bader charges", "method": {"name": "r²SCAN, with Bader's analysis of the density", "program": "our DFT code", "known_error": "In our tests on over 100 crystals, our DFT code's and VASP's mean charges of an element differed by 0.01 e in the median, and by about 0.3 e at most, in perchlorates, where our DFT code's match a calculation with all the electrons."}, "notes": ["Sites are numbered by element in the order of the structure's list, and are given only where an element's atoms differ by 0.05 e or more.", "A Bader charge is not an oxidation state: in a salt it's usually smaller, and in an alloy it also counts how the atoms share the space.", "Our own script averages the atoms' charges, and gives any maximum of the density on a bond between two like atoms of a non-metal or metalloid to those atoms.", "Electrons between the atoms, as in an electride, count as an atom's unless the density has a maximum there."], "values": {"mean_charges_e": {"Cu": -0.14, "Zn": 0.04}, "charges_of_unlike_sites_e": {"Zn1": 0.12, "Zn2": 0.03}, "mean_basin_volumes_Å3": {"Cu": 13.0, "Zn": 13.3}}, "structure": {"cell": {"a": 4.626, "c": 6.446}, "sites": [["Cu", "2c", "1/3", "2/3", 0], ["Zn", "1a", 0, 0, 0], ["Zn", "6k", 0.3367, 0, 0.3276]], "relaxed_in": "r²SCAN", "starting_structure": "a calculated one from the Alexandria database"}, "ground_state": {"method": "r²SCAN", "program": "our DFT code", "energy_above_hull_meV_per_atom": 59, "magnetic_order": "none"}, "run_times": {"this_property": ["Our DFT code, r²SCAN single point with Bader charges (9 atoms, 968 k-points): 31 s on 4 vCPUs (AMD EPYC)."]}}